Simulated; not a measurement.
{"formula": "Y2Ni2Al", "space_group": "Cmmm", "property": "orbital make-up of the electronic states", "method": {"name": "r²SCAN, with Löwdin's projections of the states", "program": "our DFT code", "known_error": "In our tests on 61 crystals, our DFT code and VASP agreed within 0.05 eV on a centre and 1 point on a share nine times in ten, but another choice of orbitals often changes a share by 10 to 60% of itself, and typically moves a centre by 0.1 eV, or by 0.3 for an early metal's d and 0.7 for a metal's p."}, "notes": ["Our DFT code projects the states on free atoms' orbitals, made orthogonal by Löwdin's method, and our own script averages over energy, so counts and shares are approximate.", "A shell's centre is the mean energy of the middle 80% of its filled states, over all its element's atoms, and its marks are the means around their 10% and 90% points. Its count includes its share of the bonds, so a formally empty shell has one too.", "Energies are from the Fermi level, and states are counted down to −12 eV, or −17 for Y 4d and Al 3p. A shell may have gaps between its marks, so its centre is a mean and needn't be a level. Weight in a distant band can pull a mark far out, and the centre too.", "Densities of states are of both spins, and are converged to about 5%, except beside narrow peaks and in dips. Those at the Fermi level are averaged over about 0.1 eV, so beside a steep edge they take in its tail.", "The rest of the states lies in shells that aren't named, such as most elements' outer s, or in no orbital, as between the atoms. Most metals' empty p shells aren't projected on, so their neighbours' counts and shares take in part of that weight.", "The d shell of Y is wide enough to take in part of the neighbours' states, so its weight in the filled states and at the Fermi level can be too high."], "caution": "The crystal's structure or ground state is in some doubt; see the notes after the results.", "structure": {"cell": {"a": 3.841, "b": 13.57, "c": 3.69}, "sites": [["Y", "4i", 0, 0.1321, 0], ["Ni", "4j", 0, 0.3041, 0.5], ["Al", "2c", 0.5, 0, 0.5]], "relaxed_in": "r²SCAN", "starting_structure": "a calculated one from the Alexandria database"}, "values": {"filled_shells": {"Y 4d": {"electrons_per_atom": 2.2, "centre_eV": -2.23, "lower_mark_eV": -4.5, "upper_mark_eV": -0.4}, "Ni 3d": {"electrons_per_atom": 8.9, "centre_eV": -1.92, "lower_mark_eV": -2.9, "upper_mark_eV": -0.9}, "Al 3p": {"electrons_per_atom": 2.3, "centre_eV": -2.02, "lower_mark_eV": -4.5, "upper_mark_eV": -0.4}}, "states_at_the_fermi_level_per_eV_per_atom": 0.53, "mean_states_per_eV_per_atom_in_ranges_from_the_fermi_level": {"−1.5 to 0 eV": 1.14, "−0.3 to 0 eV": 0.57, "0 to 0.3 eV": 0.57, "0 to 1.5 eV": 0.65}, "shares_at_the_fermi_level_percent": {"Y 4d": 38, "Ni 3d": 28, "Al 3p": 17, "the rest": 17}, "states_at_the_fermi_level_per_eV_per_atom_of_its_element": {"Y 4d": 0.51, "Ni 3d": 0.38, "Al 3p": 0.45}}, "ground_state": {"method": "r²SCAN", "program": "our DFT code", "energy_above_hull_meV_per_atom": 49, "magnetic_order": "none"}, "notes_on_the_results": {"notes": ["Within 1.5 eV of the Fermi level the density of states, per eV and atom and averaged over about 0.1 eV, is highest (2.59) at the lower end of that range. Within 1.5 eV of the Fermi level it is lowest (0.53) at the Fermi level.", "The remaining notes are on the crystal's structure and ground state.", "The crystal lies 49 meV per atom above another structure of this formula, one from the Materials Project in space group Immm."]}, "run_times": {"this_property": ["Our DFT code, r²SCAN single point with density of states (5 atoms, 10×10×10 k-mesh, 18×18×18 k-mesh for the density of states): 33 s on 16 vCPUs (Intel Xeon)."]}}